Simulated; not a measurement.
{"formula": "Na5NpTe4", "space_group": "Immm", "property": "magnetic ground state among collinear orders", "method": {"name": "r²SCAN+rVV10", "program": "dft", "known_error": "On compounds of Ce, Yb and the actinides in our tests, it told rightly whether a magnet has a net moment or is an antiferromagnet in 29 of 41, and gave moments to 30 of 43 that have no magnetic order."}, "notes": ["The moments are spins alone, and a site's is that within a sphere whose radius is about 0.4 of its atom's shortest bond.", "The values with spin–orbit coupling rest on a further run, with no atom moved and the spins started along c. All the others leave it out. A small change in an actinide's spin doesn't show that the coupling matters little.", "A partly filled 5f shell has several states in r²SCAN, and a calculation can end in one that is up to 0.1 eV per atom above the lowest, with another gap and another ranking of the magnetic orders.", "The moments on neptunium are the spins alone, without the orbital moment, which opposes the spin and is usually as large or larger. The real moments on neptunium, and their order, may be quite different, or they may vanish.", "With moments on an open 5f shell, the gap in r²SCAN+rVV10 was typically one to two thirds of HSE06's in our tests, both without spin–orbit coupling, which may narrow them.", "With spin–orbit coupling a gap in r²SCAN+rVV10 is usually too narrow, so it needn't be nearer the real one than the gap without."], "caution": "Some of these results are doubtful; see the notes after them.", "values": {"magnetic_order": "antiferromagnetic", "kind_of_order_is_decided_in_this_method": false, "net_moment_μB_per_formula_unit": 0.0, "site_moments_μB": {"Np": [3.88, -3.88]}, "with_spin_orbit": {"sizes_of_spin_moments_μB": {"Np": 3.75}}, "without_it_on_the_same_k_points": {"sizes_of_spin_moments_μB": {"Np": 3.88}}, "list_of_orders_from_another_structure_or_filling": [{"order": "the ground state's order (spins opposed in all of the Np–Np pairs at 4.74 Å, none at 8.48 Å and half at 9.73 Å)", "energy_meV_per_magnetic_atom": -201}, {"order": "spins opposed in none of the Np–Np pairs at 4.74 Å, all at 8.48 Å and half at 9.73 Å", "energy_meV_per_magnetic_atom": -184}, {"order": "spins opposed in all of the Np–Np pairs at 4.74 Å, all at 8.48 Å and half at 9.73 Å", "energy_meV_per_magnetic_atom": -37}, {"order": "parallel spins", "energy_meV_per_magnetic_atom": 0}]}, "structure": {"cell": {"a": 4.74, "b": 8.482, "c": 16.863}, "sites": [["Na", "2a", 0, 0, 0], ["Na", "8l", 0, 0.2285, 0.3225], ["Np", "2d", 0.5, 0, 0.5], ["Te", "4h", 0, 0.2527, 0.5], ["Te", "4j", 0.5, 0, 0.305]], "relaxed_in": "r²SCAN+rVV10", "starting_structure": "a calculated one from the Alexandria database"}, "ground_state": {"method": "r²SCAN+rVV10", "program": "dft", "energy_above_hull_meV_per_atom": 67}, "notes_on_the_results": {"notes": ["By their coarse meshes of k-points, the list's energies can be several meV off.", "The runs in the list of orders had another structure, spin state or filling of the orbitals than the ground state, so their energies don't measure the coupling of its spins.", "Spins are opposed in all of the Np–Np pairs at 4.74 Å. The spins form alternating (101) layers, 4.6 Å apart.", "This is the lowest state found from five collinear starts. The list's distances and energies, per Np, are from rougher runs with fewer k-points, on the structure relaxed from parallel spins. With the full k-points, and relaxed only where that promised a gain, this state lies 208 meV per Np below parallel spins. Relaxing this order promised next to no gain, so its structure is the one to which the parallel start relaxed. The list leaves out further states, from +7.2 up.", "Its orders lie further apart than couplings of spins could put them, mostly by their fillings of the 5f orbitals, so the order is in doubt."]}}